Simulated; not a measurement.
{"formula": "LaCu2GaSi", "space_group": "I4mm", "property": "optical response and colour of a metal", "method": {"name": "r²SCAN", "program": "dft", "known_error": "In our tests on 21 metals, its reflectance near 633 nm missed the measured one by 4 percentage points in the median, but by 19 to 28 in copper, TiN and AuAl₂, and in an earlier test by 38 in VN."}, "notes": ["The spectrum is that of independent particles, without local fields or spin–orbit coupling. The free electrons' damping isn't calculated, but taken as 0.1 eV. The transitions between bands are smeared by 0.1 eV, and their lifetimes, which would smooth peaks and dips, are left out.", "A reflectance is a flat surface's at normal incidence, and the colour is that of its mirror reflection in daylight. They and ε are means over polarisations. The film is free-standing and has that mean ε, and the sunlight is AM1.5G. The sphere is far smaller than the wavelength, and a value for a range is a mean over photon energy.", "r²SCAN puts the filled d bands of Cu too high, so any transitions from them begin too low, in a true metal by some tenths of an eV. r²SCAN misplaces the f levels of La, so the transitions from or to them are unreliable.", "The lowest plasmon is taken as the first energy at which ε₁ rises through zero with an ε₂ under 2, or under 5 if that zero is sharp. The strongest peak of energy loss can lie far higher. Over 8 eV ε₁ often grazes zero, so the plasmon can be many eV wide, and another zero could have counted. Its energy hasn't been tested against measurement."], "caution": "The crystal's structure or ground state is in some doubt; see the notes after the results.", "structure": {"cell": {"a": 4.211, "c": 9.985}, "sites": [["La", "2a", 0, 0, 0], ["Cu", "4b", 0, 0.5, 0.2436], ["Ga", "2a", 0, 0, 0.3747], ["Si", "2a", 0, 0, 0.6276]], "relaxed_in": "r²SCAN", "starting_structure": "a calculated one from the Open Quantum Materials Database"}, "values": {"unscreened_plasma_energy_of_free_electrons_eV": 5.45, "least_unscreened_plasma_energy_over_polarisations_eV": 5.13, "polarisation_of_plasmon_and_onset": "along c", "lowest_plasmon_eV": 14.11, "interband_onset_eV": null, "reflectance_percent": {"450 nm": 44, "550 nm": 45, "633 nm": 51, "650 nm": 52}, "permittivity_at_633_nm": {"ε1": -1.6, "ε2": 15}, "interband_ε2": {"0.5 eV": 17, "0.75 eV": 26, "1 eV": 21, "1.25 eV": 17, "1.5 eV": 14, "2 eV": 14, "3 eV": 12, "5 eV": 9.5}, "plasmonic_quality_−ε1/ε2_at_633_nm": 0.11, "colour_CIELAB": {"L*": 74, "a*": 2, "b*": 2, "C*": 3}, "sunlight_absorbed_by_an_opaque_piece_percent": 44, "daylight_through_a_10_nm_film_percent": 32, "width_of_hyperbolic_range_eV": 0.0, "absorption_of_a_small_sphere_in_water_um2_per_um3": {"400 to 700 nm": 18, "700 to 1350 nm": 7.5}, "mean_interband_ε2_from_800_to_2500_nm": 19}, "ground_state": {"method": "r²SCAN", "program": "dft", "energy_above_hull_meV_per_atom": 11, "magnetic_order": "none"}, "notes_on_the_results": {"notes": ["The free electrons' plasma energy is 5.45 eV (5.1 across c and 6.0 along c). The plasmon is given for light polarised along c, where the crystal conducts best. That polarisation's ε₁ first rises through zero at 3.16 eV, but with an ε₂ of 9.8 that is too damped to count as a plasmon. The lowest zero that is sharp, or has little loss, is the plasmon at 14.11 eV.", "Up to 8 eV, the mean ε₂ of the transitions between bands has a local peak of 26 at 0.8 eV. For light polarised along c, the ε₂ of the transitions between bands is already over 1 at 0.3 eV, the lowest energy that is looked at, so no onset is given. A clear window, in which it stays under 1 just above the plasmon, is looked for only where the plasmon lies under 5 eV.", "The absorption of a small sphere of it in water has no strong, clear peak between 0.5 and 5 eV, but rises to 52 μm² per μm³ by 5 eV. The sphere's plasmon needs ε₁ near −3.5 and a small ε₂.", "From 2.09 eV to 3.16 eV, ε₁ is negative for one polarisation and positive for another, and that is the widest of several such stretches. But to count as hyperbolic it has to be larger in size than ε₂ in both, and no such range is 0.05 eV wide. Within that stretch it comes nearest at 2.18 eV, where ε is 1.7 + 13i across c and −1.7 + 13i along c.", "The remaining notes are on the crystal's structure and ground state.", "The crystal lies 11 meV per atom above another structure of this formula, one built by analogy with a form of LaCu₂GaGe, in space group P4/nmm."]}, "run_times": {"this_property": ["r²SCAN single point with independent-particle optics (5 atoms, 600 k-points, 73 bands, k·p interpolation between the k-points): 39 s on 4 vCPUs (AMD EPYC)."]}}